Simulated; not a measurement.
{"formula": "K3Na2ZnF9", "space_group": "P-3m1", "property": "band gap", "method": {"name": "HSE06, without phonons or spin–orbit coupling", "program": "dft", "known_error": "In our tests HSE06 and r²SCAN disagreed on which magnets are half-metals, as on Co₂MnSi and Co₂FeSi, and we have no test of one spin's gap against measurement."}, "notes": ["HSE06 exaggerates a metal's splitting of the spins, and can make a half-metal of one that really has no such gap, or no moments.", "The calculation keeps the crystal's symmetry, so it could miss a gap that needs orbitals or charges to order, or atoms to pair.", "The remaining notes are on the crystal's structure and ground state.", "Without a U, r²SCAN can turn an insulating oxide or halide with moments into a metal.", "r²SCAN can give a metal moments that are too large, or that the real one lacks, and can choose the wrong order."], "caution": "The crystal's structure or ground state is in some doubt; see the notes after the results.", "structure": {"cell": {"a": 5.833, "c": 7.41}, "sites": [["K", "1a", 0, 0, 0], ["K", "2d", "1/3", "2/3", 0.3129], ["Na", "2d", "1/3", "2/3", 0.8157], ["Zn", "1b", 0, 0, 0.5], ["F", "3e", 0.5, 0, 0], ["F", "6i", 0.1543, 0.8457, 0.6481]], "relaxed_in": "r²SCAN", "starting_structure": "a calculated one from the Alexandria database"}, "values": {"band_gap_eV": 0.0, "gap_of_one_spin_eV": 9.17}, "ground_state": {"method": "r²SCAN", "program": "dft", "energy_above_hull_meV_per_atom": 45, "band_gap_eV": 0.0, "magnetic_order": "ferromagnetic"}, "notes_on_the_results": {"notes": ["It is a half-metal in HSE06: the majority spin has a gap of 9.17 eV, with the Fermi level about 1.5 eV above the gap's lower edge.", "In r²SCAN it is a half-metal too.", "The remaining notes are on the crystal's structure and ground state.", "The Zn ions lie on a symmetry axis and, by a rough count from the net moment, may have their d level partly filled. Uniform strains that split it led to no clearly lower state, but no run started from a Jahn–Teller distortion that alternates from ion to ion. So r²SCAN could have missed a gap that needs such a distortion, or an order of the orbitals or charges.", "The ground state's Fermi level lies about 0.2 eV below a gap of about 7.0 eV, with 2 holes between them for every 15 atoms."]}, "run_times": {"this_property": ["HSE06 single point with band energies (15 atoms, 100 k-points, bands at 8 k-points, spin-polarised): 76 s on 16 vCPUs (Intel Xeon)."]}}